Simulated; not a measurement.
{"formula": "Sr2Ni4InGe3", "space_group": "P-4m2", "property": "electric field gradients and quadrupole couplings", "method": {"name": "r²SCAN", "program": "our DFT code", "known_error": "In our tests on 74 crystals, 83 quadrupole couplings of various elements lay typically 10% from the measured ones, and within 25% four times in five, though small ones can be far off."}, "notes": ["The gradients are for atoms at rest. Vzz is the tensor's principal value of largest size. A coupling is the size of eQVzz/h, for the isotope's tabulated quadrupole moment Q (Stone, IAEA, INDC(NDS)-0833, 2021). A site's number counts its element's sites in the structure's order.", "Spin–orbit coupling is left out, which can move the gradients at and beside In. In our tests it moved some heavy elements' by next to nothing, and Bi's in Bi₂Se₃ by over half."], "caution": "Some of these results are doubtful; see the notes after them.", "structure": {"cell": {"a": 4.262, "c": 9.925}, "sites": [["Sr", "2g", 0, 0.5, 0.2402], ["Ni", "1a", 0, 0, 0], ["Ni", "1b", 0.5, 0.5, 0], ["Ni", "2g", 0, 0.5, 0.6416], ["In", "1c", 0.5, 0.5, 0.5], ["Ge", "1d", 0, 0, 0.5], ["Ge", "2g", 0, 0.5, 0.886]], "relaxed_in": "r²SCAN", "starting_structure": "a calculated one from the Alexandria database"}, "values": {"sites": {"Sr": {"Vzz_1e21_V_per_m2": 1.94, "asymmetry": 0.45, "isotope": "87Sr", "quadrupole_coupling_size_MHz": 14.3, "highest_NQR_line_MHz": 2.35}, "Ni1": {"Vzz_1e21_V_per_m2": 0.83, "asymmetry": 0.0, "isotope": "61Ni", "quadrupole_coupling_size_MHz": 3.26, "highest_NQR_line_MHz": 1.63}, "Ni2": {"Vzz_1e21_V_per_m2": 1.12, "asymmetry": 0.0, "isotope": "61Ni", "quadrupole_coupling_size_MHz": 4.39, "highest_NQR_line_MHz": 2.19}, "Ni3": {"Vzz_1e21_V_per_m2": 2.08, "asymmetry": 0.13, "isotope": "61Ni", "quadrupole_coupling_size_MHz": 8.14, "highest_NQR_line_MHz": 4.08}, "In": {"Vzz_1e21_V_per_m2": -7.06, "asymmetry": 0.0, "Vzz_axis": "along c", "isotope": "115In", "quadrupole_coupling_size_MHz": 132, "highest_NQR_line_MHz": 22.0}, "Ge1": {"Vzz_1e21_V_per_m2": -7.06, "asymmetry": 0.0, "isotope": "73Ge", "quadrupole_coupling_size_MHz": 33.5, "highest_NQR_line_MHz": 5.58}, "Ge2": {"Vzz_1e21_V_per_m2": -0.69, "asymmetry": 0.44, "isotope": "73Ge", "quadrupole_coupling_size_MHz": 3.25, "highest_NQR_line_MHz": 0.533}}}, "ground_state": {"method": "r²SCAN", "program": "our DFT code", "energy_above_hull_meV_per_atom": 78, "magnetic_order": "none"}, "notes_on_the_results": {"notes": ["By Löwdin's projections, In's p orbital along the axis of Vzz holds 0.84 electrons, and the two across it 0.67 each on average. These counts move charge from anions to cations, so they compare only between sites with like neighbours, and to about 0.03 electron. In our tests an imbalance of under 0.2 electron followed the gradient poorly.", "The gradient at Ni1, Ni2 and Ni3 is less sure than the known error says. In our repeats of gradients over 0.3 × 10²¹ V/m² that passed our other checks, our DFT code's and VASP's sizes differed by over a quarter at 17 of 48 sites of Ni and 12 of 44 of Ir, against 4% of all others.", "At Sr, Ni1, Ni2, Ni3, Ge1 and Ge2, a coarser mesh of k-points may change the gradient by up to a quarter, or by 0.04 × 10²¹ V/m² where it is small."]}, "run_times": {"this_property": ["Our DFT code, r²SCAN single point with electric field gradients (10 atoms, 2,250 k-points): 33 s on 16 vCPUs (AMD EPYC).", "Our DFT code, r²SCAN single point with electric field gradients (10 atoms, 1,024 k-points): 48 s on 4 vCPUs (AMD EPYC).", "Our DFT code, r²SCAN single point (10 atoms, 486 k-points): 36 s on 4 vCPUs (AMD EPYC).", "Together these used 14 vCPU-minutes."]}}